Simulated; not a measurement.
{"formula": "Ru2Rh9Pt", "space_group": "P4/mmm", "property": "plasma frequency and Fermi velocity", "method": {"name": "r²SCAN", "program": "The DFT code and BoltzTraP2 26.3.1", "known_error": "In our tests on 28 metals, its plasma frequencies missed the measured ones by 13% in the median and were mostly too high, most of all in the magnets Fe and FeSn, at 1.7 and 2.6 times the measured."}, "notes": ["BoltzTraP2 interpolated the bands from 1944 irreducible k-points. The sums over the Fermi surface are at 300 K, without spin–orbit coupling. The plasma frequency is Drude's, unscreened. All electrons are taken to have one mean free path λ, which isn't calculated. Correlations that make electrons heavier are left out."], "values": {"plasma_frequency_eV": 6.79, "rms_fermi_velocity_1e5_m_per_s": 4.68, "resistivity_times_mean_free_path_1e-16_ohm_m2": 5.36, "lowest_plasma_frequency_eV": 5.36, "highest_plasma_frequency_eV": 7.4, "resistivity_times_mean_free_path_along_best_axis_1e-16_ohm_m2": 4.56, "resistivity_times_mean_free_path_along_worst_axis_1e-16_ohm_m2": 8.26}, "structure": {"cell": {"a": 3.803, "c": 11.456}, "sites": [["Ru", "2g", 0, 0, 0.331], ["Rh", "1c", 0.5, 0.5, 0], ["Rh", "2e", 0, 0.5, 0.5], ["Rh", "2h", 0.5, 0.5, 0.336], ["Rh", "4i", 0, 0.5, 0.1718], ["Pt", "1a", 0, 0, 0]], "relaxed_in": "r²SCAN", "starting_structure": "a calculated one from the Alexandria database"}, "ground_state": {"method": "r²SCAN", "program": "dft", "energy_above_hull_meV_per_atom": 14, "magnetic_order": "none"}, "notes_on_the_results": {"notes": ["The plasma frequency is 7.40 eV in the ab plane and 5.36 along c, with a root mean square of 6.79. On their own k-mesh, these sums have 1.11 states per eV and atom at the Fermi level.", "The resistivity times λ is 4.56 × 10⁻¹⁶ Ω m² in the ab plane and 8.26 along c, with a harmonic mean of 5.36."]}, "run_times": {"this_property": ["r²SCAN single point with band energies (12 atoms, 256 k-points, bands at 56 k-points): 22 s on 4 vCPUs (Intel Xeon).", "r²SCAN single point with band energies, 11 runs (12 atoms, 256 k-points): from 13 s (bands at 315 k-points) to 40 s (bands at 320 k-points) on 16 vCPUs (Intel Xeon), summing to 4.1 min.", "BoltzTraP2, band interpolation and Boltzmann transport, 5 runs (12 atoms): from 4 s (18 bands, 56 irreducible k-points) to 30 s (20 bands, 1,944 irreducible k-points) on 4 vCPUs (AMD EPYC), summing to 54 s.", "Together these used 70 vCPU-minutes."]}}